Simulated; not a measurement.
{"material": "A free film of polar orthorhombic (Pca2₁) ZrO2 with (001) faces, 6 layers of cations thick, in a 1×2 cell, at its crystal's own lattice, with 2 × (OH⁻ added on the polarisation's positive face and H⁺ added on its negative one) in the cell", "series": ["A free film of polar orthorhombic (Pca2₁) ZrO2 with (001) faces, 6 layers of cations thick, in a 1×2 cell, at its crystal's own lattice. What changes is what cancels the polarisation's bound charge.", "A free film of a compound in the phase polar orthorhombic (Pca2₁) with (001) faces, 6 layers of cations thick, in a 1×2 cell, at its crystal's own lattice, with 2 × (OH⁻ added on the polarisation's positive face and H⁺ added on its negative one) in the cell. What changes is the compound.", "A free film of polar orthorhombic (Pca2₁) ZrO2 with (001) faces, 6 layers of cations thick, in a 1×2 cell, at its crystal's own lattice, with n × (OH⁻ added on the polarisation's positive face and H⁺ added on its negative one) in the cell. What changes is the number n."], "method": "Plane-wave PAW DFT in VASP 6.6.1, with static nuclei and a 600 eV cutoff, on a neutral periodic film of Zr24O50H4 with 14 Å of vacuum and a dipole correction. It was cut from the crystal's r²SCAN+rVV10 structure (indexed on a cell of 5.273, 5.062 and 5.085 Å at 90.0°, 90.0° and 90.0°), with a face of 5.062 × 10.546 Å at 90.0°. Energies are on a 2×1 k-mesh that is shifted off Γ. Levels are on a 2×1 one with Γ, which can miss a band's edge, and so are HSE06's energies, as differences from r²SCAN+rVV10's. One-shot HSE06 is HSE06's energy and levels on r²SCAN+rVV10's orbitals, without self-consistency. There is no vibrational energy, substrate or electrode. The learned potential PET-MAD, with an electrostatic term of ours, relaxed 999 arrangements of a face on 1 cut of the crystal, with the inside held, and then 48 whole films. It also relaxed 1 start made from the forms that like films take at another thickness or strain, in a smaller cell or in a like compound. With steps from PET-MAD, r²SCAN+rVV10 relaxed 3 structures, and this is the lowest that keeps the phase. The others ended +0.17 and +0.28 eV from it. No larger cell was searched, and no other phase unless this film or a like one fell into it. Its cations were cut only as they can be in the face's smallest cell. Every atom was free, with no symmetry. The other functionals' values are single points on that structure and on its crystal's. By our own marks, a film keeps its phase if at most a twentieth of its middle layers' bonds break, as few are new, and as vectors they lie within 0.35 Å of the crystal's on average. A bond that moves by over 1.2 Å counts as broken.", "known_errors": ["We have no measured energy for this sort of ending.", "The crystals' ionisation energies in HSE06, one-shot or self-consistent, against 9 from photoemission on oxides and GaN: 7% off on average (our mark is 10%), and 3 are too large in size; the changes between them are 71% off (mark 50%), and 24 of 27 go the right way. This missed our marks.", "A search with twice the effort, from another seed, found a lower form, by over 0.02 J/m², in 3 of 34 films with an ending or moved ions that keep their phase. The largest gain was 0.09 J/m², or 8% of their mean surface energy.", "The records give the forms so found, but a film with no such start may have missed as much.", "With hydrogen on the faces, the levels depend on which of several nearly tied arrangements is lowest. In 33 of our first 94 watered films with several forms, those within 0.1 eV of each other differed by over 0.5 eV in the vacuum's step, and by up to 1.9 eV, or 30% of an ionisation energy.", "In PBEsol, Quantum ESPRESSO's energies for each area differ from VASP's by 1.1% on average, in 82 of our bare films.", "On average over the 319 of our bare ZrO2 films that had both, one-shot HSE06 differs from self-consistent HSE06 by 0.2% in the energy for each area, +0.05 eV (+0.6%) in the ionisation energy and +0.12 eV (+2.4%) in the gap."], "doubts": ["Some of these results are doubtful; see the notes after them."], "thickness_at_the_crystal's_density_nm": 1.53, "r²SCAN+rVV10_phase": "Of the 84 bonds that its middle has as cut, it has broken 0, and it has made 0 new. As vectors they lie 0.09 Å from the crystal's. The coordination there is 6.7. So it keeps its phase.", "energies": {"about": "The film's energy over that of its crystal and the gases, for the area of its two faces, so it's their mean. The cell takes up 2 H2O, as free molecules at 0 K.", "surface_energy_J_per_m2": {"r²SCAN+rVV10": 1.328, "r²SCAN": 1.14, "PBEsol": 1.08, "LDA": 1.208, "one-shot HSE06": 1.086, "HSE06": 1.085, "spread_as_percent_of_the_main_value": 19}, "the_compound's_usual_phase": "monoclinic (P2₁/c)", "the_film's_energy_over_that_phase's_crystal_and_the_gases_meV_per_cation": {"r²SCAN+rVV10": 403.5, "r²SCAN": 366.4, "PBEsol": 352.3, "LDA": 375.5, "one-shot HSE06": 363.9, "HSE06": 364.0}, "its_own_crystal's_part_of_that_meV_per_cation": {"r²SCAN+rVV10": 34.8, "r²SCAN": 50.0, "PBEsol": 52.3, "LDA": 40.1, "one-shot HSE06": 62.4, "HSE06": 62.7}, "energy_of_the_change_from_the_bare_film_eV": {"for": "each pair of charges", "r²SCAN+rVV10": -1.313, "r²SCAN": -0.955, "PBEsol": -0.976, "LDA": -1.63, "one-shot HSE06": -0.634, "HSE06": -0.635, "methods_agree_on_the_sign": "yes"}}, "r²SCAN+rVV10_stress": {"about": "The film's stress beyond its crystal's, as the mean of its two faces. It's positive where a face would shrink, and x is along the cell's first axis.", "surface_stress_N_per_m": {"xx": 1.48, "yy": 1.09, "xy": -0.68}}, "r²SCAN+rVV10_polarisation": {"the_crystal's_bound_charge_by_formal_charges": "1.82 e on each face of the cell (55 μC/cm²), positive on the bottom", "opposite_charge_of_the_moved_ions_e": 2, "cations'_mean_shift_against_the_anions_along_x_y_and_the_normal_A": {"in_the_crystal": [0.0, 0.0, -0.289], "in_the_film's_middle": [-0.011, -0.004, -0.315]}, "about_that_shift": "The film's is the crystal's, plus the mean change in each middle cation's offset from the centre of the 8 anions that are its nearest in the unstrained crystal.", "that_shift_in_the_middle_along_the_crystal's_as_percent_of_it": 109}, "levels_eV": {"the_top's_vacuum_over_the_bottom's": {"r²SCAN+rVV10": -0.9, "r²SCAN": -0.9, "PBEsol": -0.88, "LDA": -0.91, "HSE06": -1.01}, "about_the_edges": "Against the vacuum beside each face. The film's own edges are its last filled and first empty levels, wherever in the film they lie. The crystal's edges are those of the bulk, placed by the mean potential at the middle layers' cations, so they leave out surface states and confinement.", "the_film's_own_edges": {"r²SCAN+rVV10": {"top": {"ionisation_energy": 5.89, "electron_affinity": 1.74}, "bottom": {"ionisation_energy": 6.8, "electron_affinity": 2.66}, "gap": 4.14}, "one-shot HSE06": {"top": {"ionisation_energy": 6.64, "electron_affinity": 1.3}, "bottom": {"ionisation_energy": 7.55, "electron_affinity": 2.22}, "gap": 5.34}, "HSE06": {"top": {"ionisation_energy": 6.52, "electron_affinity": 1.36}, "bottom": {"ionisation_energy": 7.53, "electron_affinity": 2.36}, "gap": 5.17}}, "the_crystal's_edges": {"r²SCAN+rVV10": {"top": {"ionisation_energy": 5.82, "electron_affinity": 1.44}, "bottom": {"ionisation_energy": 6.74, "electron_affinity": 2.36}, "gap": 4.38}, "one-shot HSE06": {"top": {"ionisation_energy": 6.57, "electron_affinity": 0.96}, "bottom": {"ionisation_energy": 7.49, "electron_affinity": 1.88}, "gap": 5.61}, "HSE06": {"top": {"ionisation_energy": 6.48, "electron_affinity": 0.98}, "bottom": {"ionisation_energy": 7.49, "electron_affinity": 1.98}, "gap": 5.5}}}, "r²SCAN+rVV10_structure": {"about": "Coordinations are Hoppe's effective ones, with their weighted bond lengths. An anion's charge is Bader's, with its hydrogens'. A face's anions are those down to 1.2 Å under its outer layer of cations.", "space_group_within_0.05_A": "P1", "its_cut_leaves_two_like_faces": false, "the_crystal": {"coordination": 6.8, "bond_A": 2.148, "bader_charge_e": 2.68, "anions": ["8 O on 3 cations at 2.12 Å, -1.33 e", "8 O on 4 cations at 2.19 Å, -1.35 e"]}, "layers_of_cations_from_the_top": {"coordination": [5.4, 6.6, 6.7, 6.7, 6.8, 5.4], "bond_A": [2.091, 2.161, 2.147, 2.148, 2.151, 2.088], "bader_charge_e": [2.63, 2.68, 2.68, 2.68, 2.67, 2.63]}, "spacings_between_them_A": [2.57, 2.558, 2.527, 2.535, 2.43], "their_changes_from_the_crystal's_percent": [1.1, 0.6, -0.6, -0.3, -4.4], "each_face's_anions_and_any_foreign_ones_inside": {"top": ["2 O on 2 cations at 2.02 Å, -1.26 e", "3 O on 3 cations at 2.17 Å, -1.33 e", "1 O on 4 cations at 2.24 Å, -1.36 e", "2 OH on 2 cations at 2.26 Å, -0.73 e"], "bottom": ["3 O on 2 cations at 2.00 Å, -1.29 e", "1 O on 3 cations at 2.19 Å, -1.28 e", "2 O on 4 cations at 2.24 Å, -1.38 e", "2 OH on 2 cations at 2.21 Å, -0.69 e"]}, "cell_A": [[5.062, 0.0, 0.0], [0.0, 10.546, 0.0], [0.0, 0.0, 30.6]], "fractional_positions": {"H": "0.4247 0.6391 0.7710; 0.4631 0.1208 0.7706; 0.6796 0.4572 0.2424; 0.2991 0.1864 0.2290", "O": "0.4426 0.6603 0.7406; 0.9661 0.8997 0.7403; 0.4490 0.1078 0.7396; 0.4930 0.3827 0.7378; 0.9085 0.6710 0.6809; 0.0359 0.4196 0.6809; 0.9383 0.1650 0.6807; 0.4820 0.8694 0.6681; 0.9779 0.9054 0.6575; 0.4452 0.6106 0.6569; 0.4584 0.1170 0.6565; 0.5251 0.3647 0.6551; 0.9195 0.5714 0.5957; 0.0711 0.3163 0.5947; 0.9382 0.0719 0.5906; 0.0655 0.8117 0.5875; 0.5452 0.8855 0.5781; 0.5403 0.3836 0.5744; 0.4626 0.6360 0.5742; 0.4655 0.1343 0.5737; 0.0791 0.4385 0.5137; 0.9246 0.1861 0.5108; 0.0799 0.9368 0.5098; 0.9363 0.6823 0.5086; 0.5415 0.3678 0.4919; 0.4602 0.1169 0.4912; 0.5500 0.8677 0.4912; 0.4678 0.6179 0.4904; 0.0784 0.3145 0.4325; 0.9227 0.0630 0.4292; 0.0925 0.8102 0.4290; 0.9187 0.5615 0.4285; 0.5334 0.3840 0.4095; 0.4548 0.1307 0.4089; 0.4603 0.6328 0.4062; 0.5541 0.8818 0.4057; 0.8921 0.2013 0.3538; 0.0853 0.9382 0.3513; 0.9290 0.6898 0.3496; 0.0721 0.4435 0.3496; 0.4267 0.1275 0.3274; 0.5252 0.3692 0.3271; 0.5439 0.8762 0.3196; 0.4637 0.6220 0.3191; 0.8644 0.0582 0.2837; 0.0495 0.3085 0.2715; 0.1126 0.8231 0.2672; 0.9186 0.5731 0.2645; 0.5299 0.3981 0.2436; 0.4202 0.1254 0.2416", "Zr": "0.1832 0.7829 0.7041; 0.7431 0.0076 0.6990; 0.6787 0.5041 0.6980; 0.2877 0.2661 0.6974; 0.7404 0.7413 0.6200; 0.7327 0.2319 0.6144; 0.2600 0.9822 0.6143; 0.2601 0.4883 0.6139; 0.7300 0.5183 0.5330; 0.2678 0.2654 0.5322; 0.7371 0.0156 0.5318; 0.2704 0.7653 0.5312; 0.2617 0.4867 0.4510; 0.7296 0.2323 0.4497; 0.7441 0.7345 0.4486; 0.2675 0.9833 0.4485; 0.2533 0.2671 0.3700; 0.7136 0.5130 0.3670; 0.2934 0.7709 0.3652; 0.7312 0.0245 0.3642; 0.7992 0.7369 0.2910; 0.2265 0.9972 0.2871; 0.2273 0.4703 0.2862; 0.6958 0.2353 0.2845"}}, "notes_on_the_results": {"doubts": ["The bare film leaves this phase, so the energy of the change from it includes that, and is only rough. "]}, "run_times": ["a crystal's r²SCAN+rVV10 relaxation in VASP, with steps from PET-MAD, 2 runs (12 atoms): 274 to 1,361 s each on 16 vCPUs (AMD EPYC).", "a search of the faces with the learned potential PET-MAD, 5 runs (36 to 78 atoms): 276 to 700 s each on 16 vCPUs (AMD EPYC, Intel Xeon).", "a film's r²SCAN+rVV10 relaxation in VASP, with steps from PET-MAD, 15 runs (36 to 78 atoms): 654 to 2,523 s each on 16 vCPUs (AMD EPYC, Intel Xeon).", "relaxations with the learned potential PET-MAD, 3 runs (36 to 78 atoms): 28 to 82 s each on 8 vCPUs (AMD EPYC, Intel Xeon).", "a film's single points in VASP, in r²SCAN+rVV10, r²SCAN, PBEsol and the LDA, with Bader's charges by critic2, 2 runs (36 to 78 atoms): 558 to 1,868 s each on 16 vCPUs (AMD EPYC).", "a film's one-shot HSE06 single point in VASP, after one in r²SCAN+rVV10 (78 atoms): 643 s on 32 vCPUs (Intel Xeon).", "a film's HSE06 single point in VASP, after one in r²SCAN+rVV10, 2 runs (36 to 78 atoms): 1,813 to 5,835 s each on 32 vCPUs (AMD EPYC, Intel Xeon).", "a crystal's single points in VASP, in r²SCAN+rVV10, r²SCAN, PBEsol and the LDA, with Bader's charges by critic2, 2 runs (12 to 24 atoms): 222 to 511 s each on 8 vCPUs (AMD EPYC).", "a crystal's one-shot HSE06 single point in VASP, after one in r²SCAN+rVV10 (24 atoms): 177 s on 16 vCPUs (AMD EPYC).", "a crystal's HSE06 single point in VASP, after one in r²SCAN+rVV10, 3 runs (12 to 24 atoms): 675 to 1,197 s each on 32 vCPUs (AMD EPYC, Intel Xeon).", "a crystal's single points in VASP, in r²SCAN+rVV10, r²SCAN, PBEsol and the LDA, with Bader's charges by critic2, 2 runs (12 atoms): 179 to 240 s each on 16 vCPUs (AMD EPYC).", "a crystal's one-shot HSE06 single point in VASP, after one in r²SCAN+rVV10, 3 runs (12 atoms): 152 to 197 s each on 8 vCPUs (AMD EPYC).", "a film's one-shot HSE06 single point in VASP, after one in r²SCAN+rVV10 (36 atoms): 393 s on 16 vCPUs (AMD EPYC).", "a crystal's HSE06 single point in VASP, after one in r²SCAN+rVV10 (12 atoms): 718 s on 16 vCPUs (AMD EPYC).", "a molecule's r²SCAN+rVV10 relaxation in VASP, and its single points in the other functionals (3 atoms): 457 s on 16 vCPUs (AMD EPYC)."]}